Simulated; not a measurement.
{"formula": "Ba3AsI2", "space_group": "C2/m", "property": "relaxed structure and formation energy", "method": {"name": "r²SCAN+rVV10", "program": "dft"}, "notes": ["A learned potential took the relaxation's first steps, and DFT finished it. No distortion of lower symmetry was looked for, except any that an order of spins or orbitals brings, so the crystal may be unstable against one.", "The values with spin–orbit coupling rest on a further run, with no atom moved. All the others leave it out.", "The hull is built from a list of measured and predicted phases of these elements, in the same method. Most of those were relaxed by a learned potential and then loosely by DFT, which in a few left the potential's cell as it was.", "The states at the Fermi level are averaged over about 0.1 eV.", "A label such as Ba1 counts that element's sites, in the structure's order.", "The formation energy is relative to bcc Ba, grey As and solid I₂.", "Our list of phases has no other structure of this formula, so none was compared."], "structure": {"cell": {"a": 8.41, "b": 14.501, "c": 8.515, "beta": 109.04}, "sites": [["Ba", "4i", 0.2851, 0, 0.783], ["Ba", "8j", 0.2464, 0.321, 0.7767], ["As", "4g", 0, 0.3322, 0], ["I", "2a", 0, 0, 0], ["I", "2d", 0, 0.5, 0.5], ["I", "4h", 0, 0.157, 0.5]], "relaxed_in": "r²SCAN+rVV10", "before_relaxation": {"source": "a calculated one from the Alexandria database", "space_group": "C2/m", "cell": {"a": 8.497, "b": 14.678, "c": 8.704, "beta": 108.9}, "sites": [["Ba", "4i", 0.2874, 0, 0.7853], ["Ba", "8j", 0.2467, 0.3205, 0.7805], ["As", "4g", 0, 0.3322, 0], ["I", "2a", 0, 0, 0], ["I", "2d", 0, 0.5, 0.5], ["I", "4h", 0, 0.1585, 0.5]]}}, "values": {"formation_energy_eV_per_atom": -1.718, "energy_above_hull_meV_per_atom": 0, "cohesive_energy_eV_per_atom": 3.83, "band_gap_eV": 0.0, "states_at_fermi_level_per_eV_per_atom": 0.4, "unenhanced_sommerfeld_coefficient_mJ_per_K2_per_mol_of_atoms": 0.93, "density_g_per_cm3": 5.01, "volume_Å3_per_atom": 40.9, "magnetic_order": "none", "formation_energy_with_spin_orbit_eV_per_atom": -1.71, "band_gap_with_spin_orbit_eV": 0.0, "states_at_fermi_level_with_spin_orbit_per_eV_per_atom": 0.4, "dimensions_of_bonding": 3, "is_polar": false, "nearest_neighbours_Å": {"Ba–As": 3.23, "Ba–I": 3.45}, "neighbours": {"Ba1": "2 As at 3.23 Å and 4 I (1 at 3.45, 1 at 3.47 and 2 at 3.60 Å) [BaAs₂I₄ octahedron, angles 78 to 98°]", "Ba2": "2 As at 3.23 and 3.24 Å and 4 I at 3.50 to 3.67 Å [BaAs₂I₄ octahedron, angles 81 to 97°]", "As": "6 Ba (4 at 3.23 and 2 at 3.24 Å)", "I1": "6 Ba (2 at 3.47 and 4 at 3.50 Å)", "I2": "6 Ba (2 at 3.45 and 4 at 3.66 Å)", "I3": "6 Ba (2 at 3.51, 2 at 3.60 and 2 at 3.67 Å)"}, "lowest_mixture_of_other_formulas": [{"formula": "Ba2AsI", "space_group": "R-3m", "share_of_atoms": 0.667, "formation_energy_eV_per_atom": -1.756, "structure_is_by_analogy": true}, {"formula": "BaI2", "space_group": "Pnma", "share_of_atoms": 0.25, "formation_energy_eV_per_atom": -2.096, "structure_is_from": "the Materials Project"}, {"formula": "Ba", "share_of_atoms": 0.083}], "energy_above_that_mixture_meV_per_atom": -24}, "notes_on_the_results": {"notes": ["Through its 2 As and 4 I, each Ba shares edges with 12 Ba, and corners with 6 Ba (Ba–As/I–Ba 170 to 180°).", "The relaxed crystal is itself among the listed phases, one from Alexandria.", "No moments survive from a start with parallel spins."], "on_the_method": {"known_error": "On compounds with a large volume per atom in our tests, it missed measured formation enthalpies by 0.06 eV per atom and volumes by 1.7% on average. Its competing phases and elements may have used any of our builds. Put on one zero, their energies agreed within 0.13 meV per atom in nine of ten, but about one magnetic run in fifty ended in another state."}}, "run_times": {"relaxation_and_ground_state": ["The learned potential PET-MAD, first guess at the structure, which DFT may not use (12 atoms): 18 s on 4 vCPUs (Intel Xeon).", "r²SCAN+rVV10 single point (12 atoms, 3×3×3 k-mesh, spin-polarised): 38 s on 4 vCPUs (Intel Xeon).", "r²SCAN+rVV10 single point, 2 runs (12 atoms, 84 k-points, light settings): 7 s and 12 s (spin-polarised) on 16 vCPUs (AMD EPYC).", "r²SCAN+rVV10 relaxation, 2 runs (12 atoms): 12 s (100 k-points, 5 steps) and 18 s (192 k-points, 3 steps) on 16 vCPUs (AMD EPYC).", "r²SCAN+rVV10 single point with band energies (12 atoms, 96 k-points, bands at 150 k-points): 63 s on 16 vCPUs (Intel Xeon).", "r²SCAN+rVV10 single point with density of states (12 atoms, 36 k-points, 288-point k-mesh for the density of states): 11 s on 16 vCPUs (AMD EPYC).", "r²SCAN+rVV10+SOC single point with density of states (12 atoms, 36 k-points, 288-point k-mesh for the density of states): 2.6 min on 16 vCPUs (Intel Xeon).", "Together these used 78 vCPU-minutes."]}}